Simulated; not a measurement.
{"formula": "ZnSe", "space_group": "R3m", "property": "band gap", "method": {"name": "HSE06, without phonons or spin–orbit coupling, but for the values that name the coupling", "program": "dft", "known_error": "In our tests on 150 semiconductors to which it gave 1 to 4 eV, HSE06 missed the measured gap by 0.3 eV on average, and was up to about 1 eV too narrow in ionic ones."}, "notes": ["The change that spin–orbit coupling makes to the gap is from HSE06 made self-consistent with it.", "In our tests on 16 gaps under 4 eV, HSE06 with the coupling was 0.2 eV narrower than measured on average, and it can be 1 eV narrower in an ionic crystal."], "structure": {"cell": {"a": 4.004, "c": 58.965}, "sites": [["Zn", "3a", 0, 0, 0], ["Zn", "3a", 0, 0, 0.1112], ["Zn", "3a", 0, 0, 0.2224], ["Zn", "3a", 0, 0, 0.3889], ["Zn", "3a", 0, 0, 0.6112], ["Zn", "3a", 0, 0, 0.8334], ["Se", "3a", 0, 0, 0.0416], ["Se", "3a", 0, 0, 0.1528], ["Se", "3a", 0, 0, 0.264], ["Se", "3a", 0, 0, 0.4306], ["Se", "3a", 0, 0, 0.6528], ["Se", "3a", 0, 0, 0.8751]], "relaxed_in": "r²SCAN", "starting_structure": "a calculated one from the Alexandria database"}, "values": {"band_gap_eV": 2.43, "gap_type": "direct", "valence_top_at": "Γ", "conduction_bottom_at": "Γ", "least_direct_gap_eV": 2.43, "band_gap_with_spin_orbit_eV": 2.29, "least_direct_gap_with_spin_orbit_eV": 2.29}, "measured": ["Measured on ZnSe (phase not stated): band gap 2.7 eV (300 K, direct; zincblende and wurtzite not distinguished).", "Measured on ZnSe (zincblende, F-43m): band gap 2.82 eV (0 K).", "Measured on ZnSe (cubic, F-43m): band gap 2.6 eV.", "Measured on ZnSe (F-43m): band gap 2.7 eV (bulk).", "Measured on ZnSe (zincblende, F-43m): band gap 2.82 eV (direct).", "Measured on ZnSe (F-43m): band gap 2.7 eV (p-type)."], "ground_state": {"method": "r²SCAN", "program": "dft", "energy_above_hull_meV_per_atom": 0, "band_gap_eV": 1.88, "magnetic_order": "none"}, "run_times": {"this_property": ["HSE06 single point with band energies (12 atoms, 49 k-points, bands at 1 k-point): 48 s on 16 vCPUs (AMD EPYC).", "r²SCAN+SOC single point with band energies (12 atoms, 25 k-points, with a search for the band edges over many further k-points): 19 s on 16 vCPUs (AMD EPYC).", "HSE06+SOC single point (12 atoms, 49 k-points): 3.0 min on 16 vCPUs (AMD EPYC).", "Together these used 66 vCPU-minutes."]}}